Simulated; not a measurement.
{"fragment": "Me-amd", "formula": "C4H9N2", "covered_by": "O*, 4 in the cell, or 3.0 a nm²", "abbreviations": {"Me-amd": "N,N'-dimethylacetamidinate, C4H9N2"}, "face": "Ru(10-15)", "about": "Part of a network of reactions for the thermal atomic layer deposition of Ru on itself. The slab was cut from the crystal at rev-vdW-DF2's lattice (a = 2.711, c = 4.276 Å), and is 7.2 Å thick, with its lowest 50% of atoms held. It has narrow (0001) terraces, between steps of both close-packed sorts. In rev-vdW-DF2's tests of this slab with Cl, CO and an adatom, a finer k-mesh than the energies' moved an energy of adsorption by up to 0.01 eV (0.6%), a wider cell (where the site was the same) by 0.01 eV (0.6%), and more held layers by 0.13 eV (7.0%), where the percentages are of those energies' mean size.", "method": "Plane-wave PAW DFT in our DFT code. rev-vdW-DF2 made the structures and vibrations, from starts that learned potentials proposed, and r²SCAN+rVV10, optB88-vdW and RPBE are single points on those structures. optB88-vdW is close kin to rev-vdW-DF2, so their agreement shows little. RPBE has no dispersion, so it binds large fragments too weakly, to the slab and to each other. A star marks what is adsorbed. Energies are electronic, with no zero-point energy unless they say so. PET-MAD ran with D3 dispersion. The slab is Ru80, with its lowest 40 atoms held, in a cell of 1.35 nm² by 25 Å, with a dipole correction. Its k-mesh is 2×2 shifted for structures and 3×3 for energies, which are extrapolated from a Gaussian smearing of 0.2 eV. Each energy had a search for lower electronic states. rev-vdW-DF2's also tested for a magnet, and the other methods have spin only where it found one. In a bond or a structure the slab's atoms are marked (s) and the layer's (l), and z is from the slab's highest atom under the layer alone. Atoms count as bonded within 1.22 times the sum of their covalent radii plus 0.1 Å, and hollows of different stacking aren't told apart. Wavenumbers are with the slab held still, so by the reduced mass the stretch of a bond to one of its atoms is too low, by up to about half where that atom is much the lighter. The layer is held still too, so the stretch of a heavy atom's bond to one of its light atoms can be several times too low. The layer's copies are spectators, and whatever the equation names is added to them. Every structure has that same count, which stay whole on the slab but are arranged anew, and its energy is taken against the layer alone, as its own search arranged it, which needn't be the lowest way. What is added can squeeze the spectators into the rest of a small cell, which can cost more than on a wide face at this coverage. Only a metal atom that is added, bare or in a complex, may bond to spectators, and not if one of its ligands is their like. Any other bond to one counts as another species, and so as another step. Whether such a layer would form, or last at a process's temperature, isn't tested here.", "the_layer_alone_in_rev-vdW-DF2": {"copies_by_their_bonds": {"O to 3 Ru": 2, "O to 2 Ru": 2}}, "known_errors": ["Against 9 binding energies of H, O and small molecules on Ru, Rh and Ir, derived from measurements, the mean absolute error was 0.33 eV (29% of the mean size) in rev-vdW-DF2, 0.49 (43%) in r²SCAN+rVV10, 0.33 (29%) in optB88-vdW and 0.29 (25%) in RPBE. In rev-vdW-DF2, all of them were too strong. RPBE's error is mostly that of NH₃ and two alkanes, which it binds too weakly or not at all. In rev-vdW-DF2, 7 differences between them of over 0.2 eV (0.61 on average) were 25% off, and 100% had the right sign. So rev-vdW-DF2 missed our pass mark (0.2 eV and 25%, with differences under 50% off and 85% right in sign). Trends between faces are barely tested. No measured case had a halogen, a precursor or a large ligand, or was on Mo or a compound.", "That check is of clean faces. Among spectators only two values were checked, water's binding among O on Ru and CO's barrier to burning among O on Rh (with 0.44 of a layer, against the measured 0.5), and the mean absolute error was 0.18 eV (20% of the mean size) in rev-vdW-DF2, 0.33 (37%) in r²SCAN+rVV10, 0.18 (21%) in optB88-vdW and 0.27 (30%) in RPBE. These are too few for a pass.", "A lower arrangement may exist. A fragment that is no step's reactant has seldom had such a start.", "Of 161 random states and tops on covered faces, a search twice as long from another seed found one lower by over 0.1 eV for 29 (18%), by 1.12 eV at most, and only a higher one for 25. It found one for 1 of the 2 that had none.", "In 14 random cases with no spin in the narrower cells, VASP's r²SCAN+rVV10 gave the saddles' heights over their two ends within 0.008 eV of this program's on average (1.0% of their mean size), and 0.04 eV at worst."], "search": "The learned potential PET-MAD relaxed 64 starts, and then 32 changes to the lowest. Another learned potential relaxed the lowest again. DFT relaxed 5 of the proposed structures.", "reaction": "4 CH4(g) + 2 NH3(g) → Me-amd* + 6.5 H2(g)", "its_energy_eV": {"covered": {"rev-vdW-DF2": 2.29, "r²SCAN+rVV10": 2.62, "optB88-vdW": 2.16, "RPBE": 4.56, "range": "2.40 eV, 83% of their mean size (0.46 eV without RPBE)", "signs": "agree"}, "clean": {"rev-vdW-DF2": 1.92, "r²SCAN+rVV10": 2.23, "optB88-vdW": 1.81, "RPBE": 4.03}}, "rise_from_the_clean_face_eV": {"rev-vdW-DF2": 0.37, "r²SCAN+rVV10": 0.39, "optB88-vdW": 0.34, "RPBE": 0.53, "range": "0.19 eV, 47% of their mean size (0.05 eV without RPBE)", "signs": "agree"}, "in_rev-vdW-DF2": {"bonded": "N to 1 Ru (×2)", "bonded_on_the_clean_face": "N to 1 Ru (×2)", "bonds_to_the_slab_Å": {"N5–Ru(s)": [2.04], "N11–Ru(s)": [2.04]}, "own_bonds_Å": {"C1–N5": 1.46, "N5–C6": 1.34, "C6–C7": 1.51, "C6–N11": 1.34, "N11–C12": 1.46}, "bader_charge_e": -0.25, "bader_charges_e": {"C1": 0.32, "N5": -1.07, "C6": 1.03, "C7": 0.01, "N11": -1.07, "C12": 0.32}, "work_function_eV": {"the_layer_alone": 5.48, "with_it": 4.63}, "wavenumbers_cm-1": "56 65 108 111 125 201 204 224 252 275 311 385 440 522 546 637 821 962 1002 1019 1063 1070 1098 1129 1130 1351 1359 1372 1393 1402 1416 1424 1431 1434 1458 1474 2882 2886 2947 2950 2955 2988 2989 3027 3055", "to_the_nearest_spectators_Å": ["H4–O(l) 2.39", "H13–O(l) 2.44", "H8–O(l) 3.80"], "structure_Å": "C1 0.00 0.00 2.22; H2 -0.93 -0.44 1.82; H3 -0.07 0.10 3.32; H4 0.81 -0.71 2.02; N5 0.31 1.28 1.59; C6 -0.32 2.37 2.05; C7 -1.44 2.24 3.05; H8 -2.17 3.04 2.92; H9 -1.07 2.29 4.09; H10 -1.97 1.29 2.92; N11 0.03 3.57 1.58; C12 -0.58 4.75 2.19; H13 0.04 5.64 1.97; H14 -0.63 4.66 3.28; H15 -1.59 4.94 1.78; Ru(s) 1.46 1.26 -0.09; Ru(s) 1.17 3.84 -0.09; O(l) 2.74 -0.11 0.72; O(l) 2.13 5.45 0.72; O(l) -5.36 1.83 1.25"}, "run_times": ["a search for a fragment's layers with the learned potential PET-MAD (112 atoms): 3,385 s on 16 vCPUs (AMD EPYC).", "anneals by molecular dynamics, and relaxations with a learned potential, and not DFT (84 atoms): 159 s on one shared H100.", "relaxations with a learned potential, and not DFT, 2 runs (84 to 99 atoms): 1 to 3 s each on one shared H100.", "rev-vdW-DF2 relaxation of a slab in our DFT code, 9 runs (84 to 99 atoms): 82 to 1,353 s each on 16 vCPUs (AMD EPYC, Intel Xeon).", "rev-vdW-DF2 single point on a slab in our DFT code, with a search for lower electronic states, 4 runs (84 to 99 atoms): 58 to 1,436 s each on 16 vCPUs (AMD EPYC, Intel Xeon).", "a search for a fragment's poses with the learned potential PET-MAD (95 atoms): 1,066 s on 16 vCPUs (Intel Xeon).", "a search for a fragment's poses among spectators with the learned potential PET-MAD (99 atoms): 484 s on 16 vCPUs (Intel Xeon).", "r²SCAN+rVV10 single point on a slab in our DFT code, with a search for lower electronic states, 2 runs (84 to 99 atoms): 461 to 1,033 s each on 16 vCPUs (Intel Xeon).", "optB88-vdW single point on a slab in our DFT code, with a search for lower electronic states, 2 runs (84 to 99 atoms): 87 to 88 s each on 16 vCPUs (AMD EPYC).", "RPBE single point on a slab in our DFT code, with a search for lower electronic states, 2 runs (84 to 99 atoms): 154 to 156 s each on 16 vCPUs (Intel Xeon).", "rev-vdW-DF2 force constants of an adsorbate by finite differences in our DFT code, 3 runs (99 atoms): 796 to 2,040 s each on 16 vCPUs (AMD EPYC, Intel Xeon)."]}